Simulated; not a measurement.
{"formula": "FrAg(NO3)2", "space_group": "C2/m", "property": "refractive index and optical absorption", "method": {"name": "r²SCAN by independent particles, moved to HSE06's gap, without excitons, local fields, phonons or spin–orbit coupling", "program": "dft", "known_error": "In our tests on 54 crystals with direct gaps over 1.2 eV, it missed the refractive index measured below the gap by 3% on average, while Abbe numbers were about a quarter too high, and absorption near the edge was often only half the measured."}, "notes": ["Local fields, which are strong in a molecule or a molecular ion, would lower the index most along its bonds, and can halve the birefringence.", "The nitrate ion also absorbs light near 4.1 eV, by an excitation within the ion, which a band gap leaves out (in water at 303 nm: Holliman et al., 2017, Sci. Rep. 7, 11105).", "Coordinates of k are in the reciprocal axes of the conventional cell.", "The remaining notes are on the crystal's structure and ground state.", "Nearly all the compounds of Fr from which the hull is built are copies of like elements' compounds, so a missing competing phase is likelier than usual.", "r²SCAN puts Cu's and Ag's filled d levels too high, so such a compound's gap is typically 0.8 to 1.5 eV too narrow, and can close."], "structure": {"cell": {"a": 20.844, "b": 5.669, "c": 5.509, "beta": 95.35}, "sites": [["Fr", "4i", 0.0915, 0, 0.2822], ["Ag", "4i", 0.3219, 0, 0.1827], ["N", "4i", 0.2596, 0, 0.6666], ["N", "4i", 0.4603, 0, 0.2356], ["O", "4i", 0.218, 0, 0.8147], ["O", "4i", 0.2424, 0, 0.4409], ["O", "4i", 0.3186, 0, 0.7392], ["O", "4i", 0.4802, 0, 0.7426], ["O", "8j", 0.0708, 0.3085, 0.7759]], "relaxed_in": "r²SCAN", "starting_structure": "a guess, made by putting other elements into another crystal's structure, with its cell estimated from like compounds, by learned potentials and a fit to DFT's volumes"}, "values": {"refractive_index_at_long_wavelengths": 1.68, "electronic_permittivity": 2.81, "refractive_index_at_589_nm": 1.7, "refractive_index_at_589_nm_by_polarisation": {"along b": 1.64, "perpendicular to the ab plane": 1.66, "along a": 1.79}, "birefringence_at_long_wavelengths": 0.137, "birefringence_at_589_nm": 0.149, "abbe_number": 38, "onset_of_direct_absorption_at_1_per_μm_eV": 4.66, "onset_above_band_gap_eV": 0.12, "onset_of_direct_absorption_at_10_per_μm_eV": 4.79, "direct_absorption_at_589_nm_per_μm": 0, "efficiency_of_an_ideal_solar_cell_0.5_μm_thick_by_direct_absorption_percent": 0.0}, "ground_state": {"method": "r²SCAN", "program": "dft", "energy_above_hull_meV_per_atom": 0, "magnetic_order": "none"}, "notes_on_the_results": {"notes": ["Every transition is moved up by 1.45 eV, which makes the least direct gap 4.55 eV, as in HSE06. That is also its band gap.", "The transition across r²SCAN's least direct gap, at a point near k = (0, 0.43, 0), is weak: its Kane energy 2|p|²/m is 0.01 eV, as a mean over polarisations. Several states lie at each end, and the Kane energy is summed over those at one end. The first transition at that point whose mean Kane energy is 1 eV or more lies 2.34 eV higher.", "Some polarisation reaches 1 per μm at 4.62 eV, and at 4.75 eV all of them do, a spread of 0.13 eV. The first polarisation lies at 17° from a and the last at 27° from c, 86° apart.", "Up to 12 eV, the mean ε₂, smoothed by 0.1 eV, has peaks of 0.50 at 4.8 eV, 1.5 at 5.8 eV, 7.3 at 7.3 eV and 1.9 at 10.2 eV.", "The onsets share the error of HSE06's gap. In our tests on crystals other than halides to which it gave 4 to 6 eV, HSE06 missed 14 measured band gaps by 0.4 eV on average, nearly always too narrow, and 28 edges of absorption by as much, either way."]}, "run_times": {"this_property": ["HSE06 single point with band energies (20 atoms, 25 k-points, bands at 8 k-points): 41 s on 32 vCPUs (Intel Xeon).", "r²SCAN single point with independent-particle optics, 2 runs (20 atoms, 60 k-points): 68 s (1 k-point for the optics, 34 empty bands) and 23 min (67 empty bands, k·p interpolation between the k-points) on 4 vCPUs (Intel Xeon).", "Together these used 2.0 vCPU-hours."]}}